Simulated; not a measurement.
{"reaction": "[Au(CH₃N₅)(OH)(H₂O)₂]²⁺ + CH₂N₅⁻ ⇌ [Au(CH₃N₅)₂(OH)₂]⁺ + H₂O", "what": "Binding of CH₂N₅⁻, to give Au(III) with 2 × 5-aminotetrazolate, at a net charge of +1", "ligand": {"name": "5-aminotetrazolate", "as_a_neutral_molecule": "CH₃N₅", "SMILES_without_its_movable_protons,_and_with_its_donors_numbered": "Nc1[n-:1][n:2][n:3][n:4]1"}, "about": "An equilibrium in water at 25 °C and infinite dilution, of the sort that decides what wet etches, cleans and polishes dissolve and keep in solution. A complex here has one central atom, and is given in its lowest form found, with whatever number of bound waters that has. Ions and ligands are crossed to fill series, so many of these species would really precipitate, polymerise or react further, or form too slowly to be seen, and none of that is considered.", "series": ["Binding of CH₂N₅⁻, to give M(III) with 2 × 5-aminotetrazolate, at a net charge of +1", "Binding of L, with a charge of −1, to give Au(III) with 2 × L, at a net charge of +1", "Binding of CH₂N₅⁻, to give Au(III) with n × 5-aminotetrazolate, at a net charge of +3 − n"], "method": {"solvent": "There are two models of the water, both inside a continuum. The fuller one gives each solute 12 explicit outer waters, beyond any that are bound to its centre. The other has no outer waters. The continuum has no hydrogen bonds, and hydrates small or highly charged ions too weakly, so without outer waters a reaction that neutralises charge is often too favourable by many powers of ten.", "structures": "The learned potential OrbMol-v2, with a cheap continuum and corrections from DFT, searched the number of bound waters, the donors, the protons' places, the shape and the conformation. The lowest forms were then relaxed in B3LYP-D4 by PySCF, in C-PCM water with SMD's radii, with def2-SVP on H to F, def2-TZVP on heavier atoms (less the main groups' f functions), and diffuse functions on N, chalcogens and halogens. They were ranked by their free energy in ωB97M-V, the main method, less 8 kJ/mol for each bound water, which is our estimate of its gain from outer waters. The lowest was given outer waters, as were any close second and any likely form with one or two more bound waters, which may last only among outer ones. The lowest of those was then taken, by that method and the potential's vibrations, or by DFT's own where those were in doubt. It's used in every method. The model with no outer waters uses the form from which that cluster was begun, which needn't be its own lowest. Except under its clusters, a species is described below as it is with no outer waters.", "outer_waters": "The learned potential searched about 250 arrangements of the outer waters on that form, and B3LYP-D4 relaxed the whole of the likeliest cluster in which the solute keeps its protons and ligands. Its vibrations are from one-sided differences of DFT's forces, less the potential's estimate of their anharmonic error. A solute X has the chemical potential of X(H₂O)₁₂, less that of (H₂O)₁₂ at a twelfth of the liquid's concentration. One minimum so stands for the liquid's many arrangements. Bound waters may come off as it relaxes, which leaves more than 12 outer ones, and those further ones are subtracted at water's own chemical potential. The solute's conformation isn't searched again among the waters, so it may keep an inner hydrogen bond that they would really open. A free ligand, or an ion with only water's ligands, usually has the mean of two or three independent searches. Any CCSD(T) value with outer waters is ωB97M-V's, plus what CCSD(T) changes in the reaction without them, in which each proton is for this counted as H₃O⁺ less H₂O. There is none if a species has another form among the waters.", "free_energies": "All methods share the terms for nuclear motion: a rigid rotor with B3LYP-D4's unscaled harmonic vibrations, from differences of its forces, with Grimme's free-rotor entropy for modes under about 100 cm⁻¹. Small imaginary wavenumbers, which waters' nearly free turns often give, count as real. The terms include the spin's multiplicity and the symmetry number, which for a complex and its clusters is that of its donors on the nearest ideal polyhedron, halved if it's chiral and its ligand isn't. A linear complex has the whole molecule's, if that is larger. Other forms, conformers and orbital degeneracy aren't counted. Solutes are at 1 mol/L, and water is the pure liquid.", "energies": "Final energies are single points by PySCF, in the def2-TZVPD basis with density fitting, in SMD's continuum of water at 25 °C, with SMD18's radii for Br and I and at least 2 Å for each metal. Elements past Kr have def2's scalar-relativistic core potentials, and there is no other relativity, no spin–orbit coupling and no counterpoise correction. The second continuum is C-PCM, with 1.2 times the van der Waals radii (1.32 Å for H, and at least 2.4 Å for metals) and no surface tensions. The values in a vacuum are on the same structures. There most ions with two or more negative charges don't bind their last electrons, which only the basis holds in. CCSD(T) is a composite estimate of its basis limit in a vacuum, with ωB97M-V's solvation energy added: Hartree–Fock in quadruple zeta, MP2's correlation extrapolated from triple and quadruple zeta (both by PySCF), and Psi4's DLPNO-CCSD(T) less its local MP2 in triple zeta, with its normal cut-offs, but for a tight one on pairs and looser ones on triples. The bases are jun-cc-pV(n+d)Z for H, B to F and Al to Cl, cc-pwCVnZ for the d block, and aug-cc-pwCVnZ less its highest diffuse shell for the heavier p block, with core potentials from Cu on. The d block's outer cores and the heavier p block's d shells are correlated, and other cores are frozen. On 14 small reactions of ours, the local approximation was 0.014 eV (0.6% of their mean size) from canonical CCSD(T) on average, and at most 0.04 eV (3%), and bound every complex a little too weakly.", "water": "With outer waters, a water molecule's chemical potential is the step from (H₂O)₁₂ to (H₂O)₁₃, by the means of about 16 searches of each. Without them, it's that of one molecule in the continuum, at 55.34 mol/L.", "properties": "Charges, spins and Wiberg's bond orders are of ωB97M-V's orbitals in SMD, in intrinsic atomic orbitals that are built on the free atoms' Hartree–Fock orbitals. The frontier levels are that calculation's too, where the lowest empty one is often a diffuse state, and the dipole is about the centre of mass.", "tests": "Of 464 species that were searched again with twice the starts, 13 came out over 14 kJ/mol lower with outer waters, which is 2.5 powers of ten in a constant, and 13 as much higher. The largest fall was 25 kJ/mol. Of 925 searches of outer waters on ions that had several, 1 ended over 25 kJ/mol above their middle one, or the lower of two. Such a stray is left out, but wouldn't be noticed in a complex with a ligand, which nearly always has only one. In 189 reactions with no outer waters, ωB97M-V/def2-QZVPPD was 2.9 kJ/mol from the main method on average (4.2% of their free energies' mean size). In 189 reactions with no outer waters, ωB97M-V by Psi4 was 0.9 kJ/mol from the main method on average (1.3% of their free energies' mean size).", "runs": "The runs below include those on rival forms, whose warnings needn't apply to the forms that are used."}, "results": [{"model": "with 12 outer waters", "equation": "[Au(CH₃N₅)(OH)(H₂O)₂]²⁺ + CH₂N₅⁻ ⇌ [Au(CH₃N₅)₂(OH)₂]⁺ + H₂O", "known_error": "Against 553 binding constants that were measured, or follow from measured constants, ωB97M-V's values with 12 outer waters were 2.5 powers of ten off on average (50% of their mean size), with a mean error of +1.8. The other methods' average misses were: PBE0-D3(BJ) 3.3, r²SCAN-D4 2.9, CCSD(T) 2.5 (on 131). Between like-charged cases that differ only in the ion or the ligand, the 2741 changes were off by 67% of their measured mean size, and 92% of the 1754 of a power of ten or more had the right sign. Within one oxidation state, the 2708 changes were off by 67% of their measured mean size, and 92% of the 1736 of a power of ten or more had the right sign. The check of ωB97M-V, whose marks were 2 powers of ten, 50% and 85%, was missed. For the 270 with a ligand that we class, like this one, as binding by one donor, the mean error was +0.3, with a standard deviation of 1.9. For the 137 with this case's charges, the mean error was +1.3, with a standard deviation of 2.0. Too few have this ion or this ligand to give an error for those.", "scatter": "Independent searches of one solute's outer waters scatter by about 6 kJ/mol, which here is a standard deviation of about 1.5 in the value.", "log₁₀ K of binding": {"ωB97M-V": 12.3, "PBE0-D3(BJ)": 11.5, "r²SCAN-D4": 11.3, "CCSD(T)": 12.4}, "agreement": "The 4 methods agree in sign, and span 1.1, or 9% of ωB97M-V's value. They share the structures and the model of the water, whose errors aren't in that spread."}, {"model": "with no outer waters", "equation": "[Au(CH₃N₅)(OH)(H₂O)₂]²⁺ + CH₂N₅⁻ ⇌ [Au(CH₃N₅)₂(OH)₂]⁺ + H₂O", "known_error": "Against 553 binding constants that were measured, or follow from measured constants, ωB97M-V's values with no outer waters were 9.3 powers of ten off on average (185% of their mean size), with a mean error of +9.3. The other methods' average misses were: PBE0-D3(BJ) 10.0, r²SCAN-D4 10.1, LC-ωPBE-D3(BJ) 10.4, CCSD(T) 9.1 (on 188). Between like-charged cases that differ only in the ion or the ligand, the 2741 changes were off by 121% of their measured mean size, and 93% of the 1754 of a power of ten or more had the right sign. Within one oxidation state, the 2708 changes were off by 120% of their measured mean size, and 93% of the 1736 of a power of ten or more had the right sign. The check of ωB97M-V, whose marks were 2 powers of ten, 50% and 85%, was missed. For the 270 with a ligand that we class, like this one, as binding by one donor, the mean error was +6.9, with a standard deviation of 5.1. For the 137 with this case's charges, the mean error was +7.7, with a standard deviation of 4.2. Too few have this ion or this ligand to give an error for those.", "log₁₀ K of binding": {"ωB97M-V": 24.7, "PBE0-D3(BJ)": 26.4, "r²SCAN-D4": 26.4, "LC-ωPBE-D3(BJ)": 27.0, "CCSD(T)": 24.8}, "agreement": "The 5 methods agree in sign, and span 2.3, or 9% of ωB97M-V's value. They share the structures and the model of the water, whose errors aren't in that spread.", "in_another_continuum": {"ωB97M-V in C-PCM": 32.1}}], "free_energy's_parts_kJ_per_mol": {"ωB97M-V energy in a vacuum": -1030.3, "ωB97M-V SMD solvation": 862.6, "B3LYP-D4 nuclear motion, with spin and symmetry": 26.6, "total with no outer waters": -141.0, "ωB97M-V change to the model with outer waters": 70.6, "total with 12 outer waters": -70.4}, "species": [{"species": "[Au(CH₃N₅)(OH)(H₂O)₂]²⁺", "spin": "singlet", "spins_tried": ["singlet"], "coordination_number": 4, "shape": "square planar", "opposite_each_other": ["H₂O and OH", "H₂O and ring N (like atom 1) of CH₃N₅"], "bonds_to_the_centre": [{"donor": "ring N (like atom 1) of CH₃N₅", "B3LYP-D4_lengths_Å": [1.993], "ωB97M-V_bond_orders": [0.48]}, {"donor": "OH", "B3LYP-D4_lengths_Å": [1.95], "ωB97M-V_bond_orders": [0.61]}, {"donor": "H₂O", "B3LYP-D4_lengths_Å": [2.043, 2.074], "ωB97M-V_bond_orders": [0.32, 0.28]}], "ωB97M-V_charges_e": {"Au": 1.5, "CH₃N₅": 0.4, "OH": -0.39, "H₂O, on average": 0.24}, "the_ligands'_movable_protons_are_on": {"ring N (like atom 1)": 1}, "most_positive_proton": {"on": "O", "ωB97M-V_charge_e": 0.471, "B3LYP-D4_bond_length_Å": 0.979}, "ωB97M-V_levels_eV": {"highest filled": -10.268, "lowest empty": -1.924}, "ωB97M-V_dipole_D": 4.7, "ωB97M-V_SMD_solvation_energy_kJ_per_mol": -907.0, "CCSD_T1_diagnostic": 0.0161, "B3LYP-D4_zero_point_energy_kJ_per_mol": 345.9, "symmetry_number": 1, "searched": {"relaxations by the learned potential": 220, "constitutions ranked by DFT": 17, "forms that DFT began to relax": 8}, "its_clusters_with_outer_waters": [{"hydrogen_bonds_given_to_the_outer_waters": 6, "hydrogen_bonds_taken_from_them": 1, "ωB97M-V_charge_on_them_e": 0.63, "B3LYP-D4_bonds_to_the_centre_Å": {"ring N (like atom 1) of CH₃N₅": [2.007], "OH": [1.971], "H₂O": [1.997, 2.033]}, "ωB97M-V_chemical_potential_less_that_with_no_outer_waters_kJ_per_mol": -67.3}]}, {"species": "CH₂N₅⁻", "spin": "singlet", "most_positive_proton": {"on": "N", "ωB97M-V_charge_e": 0.323, "B3LYP-D4_bond_length_Å": 1.018}, "ωB97M-V_most_negative_donor's_charge_e": -0.46, "ωB97M-V_levels_eV": {"highest filled": -8.246, "lowest empty": 1.527}, "ωB97M-V_dipole_D": 6.86, "ωB97M-V_SMD_solvation_energy_kJ_per_mol": -283.6, "CCSD_T1_diagnostic": 0.0136, "B3LYP-D4_zero_point_energy_kJ_per_mol": 131.9, "symmetry_number": 1, "searched": {"relaxations by the learned potential": 176, "constitutions ranked by DFT": 1, "forms that DFT began to relax": 3}, "its_clusters_with_outer_waters": [{"hydrogen_bonds_given_to_the_outer_waters": 1, "hydrogen_bonds_taken_from_them": 5, "ωB97M-V_charge_on_them_e": -0.41, "ωB97M-V_chemical_potential_less_that_with_no_outer_waters_kJ_per_mol": 4.0}, {"hydrogen_bonds_given_to_the_outer_waters": 1, "hydrogen_bonds_taken_from_them": 6, "ωB97M-V_charge_on_them_e": -0.39, "ωB97M-V_chemical_potential_less_that_with_no_outer_waters_kJ_per_mol": 0.6}, {"hydrogen_bonds_given_to_the_outer_waters": 2, "hydrogen_bonds_taken_from_them": 6, "ωB97M-V_charge_on_them_e": -0.38, "ωB97M-V_chemical_potential_less_that_with_no_outer_waters_kJ_per_mol": 3.7}]}, {"species": "[Au(CH₃N₅)₂(OH)₂]⁺", "spin": "singlet", "spins_tried": ["singlet"], "coordination_number": 4, "shape": "square planar", "opposite_each_other": ["OH and ring N (like atom 1) of CH₃N₅", "OH and ring N (like atom 1) of CH₃N₅"], "bonds_to_the_centre": [{"donor": "ring N (like atom 1) of CH₃N₅", "B3LYP-D4_lengths_Å": [2.04, 2.041], "ωB97M-V_bond_orders": [0.37, 0.37]}, {"donor": "OH", "B3LYP-D4_lengths_Å": [1.974, 1.974], "ωB97M-V_bond_orders": [0.49, 0.49]}], "ωB97M-V_charges_e": {"Au": 1.44, "CH₃N₅, on average": 0.29, "OH, on average": -0.51}, "the_ligands'_movable_protons_are_on": {"ring N (like atom 1)": 2}, "most_positive_proton": {"on": "O", "ωB97M-V_charge_e": 0.403, "B3LYP-D4_bond_length_Å": 0.972}, "ωB97M-V_levels_eV": {"highest filled": -9.945, "lowest empty": -0.712}, "ωB97M-V_dipole_D": 0.96, "ωB97M-V_SMD_solvation_energy_kJ_per_mol": -297.1, "CCSD_T1_diagnostic": 0.0165, "B3LYP-D4_zero_point_energy_kJ_per_mol": 418.5, "symmetry_number": 2, "searched": {"relaxations by the learned potential": 308, "constitutions ranked by DFT": 24, "forms that DFT began to relax": 9}, "B3LYP-D4_harmonic_wavenumbers_cm⁻¹": "24 50 66 94 100 170 180 204 214 218 221 244 247 266 320 321 378 385 398 454 458 540 545 581 586 589 591 680 701 741 742 771 772 976 1036 1037 1065 1067 1077 1079 1109 1153 1153 1194 1200 1348 1359 1485 1486 1499 1500 1544 1549 1706 1710 3438 3444 3567 3568 3630 3631 3752 3756", "B3LYP-D4_atoms_Å": "Au 0.000 0.000 0.000; N -0.492 2.659 2.186; C 0.717 2.479 1.670; N 1.104 1.512 0.812; N 2.419 1.682 0.536; N 2.864 2.678 1.185; N 1.836 3.193 1.899; H -1.266 2.207 1.690; H -0.677 3.488 2.744; N 1.373 -2.639 -1.819; C 1.942 -2.291 -0.672; N 1.565 -1.300 0.162; N 2.414 -1.280 1.218; N 3.296 -2.181 1.071; N 3.035 -2.823 -0.091; H 1.699 -3.471 -2.304; H 0.409 -2.322 -1.959; O -1.037 -1.471 -0.810; O -1.508 1.269 -0.111; H 1.959 4.017 2.491; H 3.611 -3.606 -0.407; H -1.724 -1.071 -1.369; H -2.329 0.749 -0.101", "its_clusters_with_outer_waters": [{"hydrogen_bonds_given_to_the_outer_waters": 5, "hydrogen_bonds_taken_from_them": 3, "ωB97M-V_charge_on_them_e": 0.2, "B3LYP-D4_bonds_to_the_centre_Å": {"ring N (like atom 1) of CH₃N₅": [2.038, 2.038], "OH": [1.973, 1.974]}, "ωB97M-V_chemical_potential_less_that_with_no_outer_waters_kJ_per_mol": -2.9}], "the_first_cluster's_B3LYP-D4_atoms_Å": "Au 0.000 0.000 0.000; N -0.534 2.352 2.529; C 0.602 2.390 1.841; N 1.011 1.540 0.872; N 2.236 1.922 0.454; N 2.599 2.944 1.120; N 1.618 3.262 1.987; H -1.288 1.808 2.110; H -0.788 3.190 3.079; N 1.465 -2.280 -2.174; C 2.101 -1.991 -1.041; N 1.694 -1.130 -0.081; N 2.626 -1.112 0.896; N 3.576 -1.895 0.575; N 3.288 -2.456 -0.617; H 1.819 -3.033 -2.757; H 0.463 -2.065 -2.194; O -0.932 -1.498 -0.883; O -1.628 1.108 0.144; H 1.684 4.126 2.600; H 3.948 -3.169 -1.070; H -1.847 -1.213 -1.086; H -2.365 0.643 -0.310; O -1.331 3.719 -0.673; H -1.434 2.780 -0.388; H -0.439 3.772 -1.092; O 1.629 5.558 3.376; H 2.408 5.893 3.844; H 1.435 6.199 2.632; O 2.453 6.135 -0.804; H 3.286 5.775 -0.403; H 2.735 6.799 -1.452; O 6.726 -4.690 0.327; H 6.512 -3.967 0.969; H 7.649 -4.540 0.073; O 5.916 -2.711 2.050; H 5.128 -2.351 1.585; H 6.531 -1.964 2.117; O 0.868 7.035 1.290; H -0.010 6.603 1.162; H 1.413 6.750 0.520; O 4.571 4.886 0.370; H 4.014 4.157 0.722; H 4.931 5.330 1.153; O -1.114 4.880 3.747; H -0.184 5.164 3.851; H -1.360 5.221 2.855; O 1.131 3.963 -1.901; H 1.622 4.732 -1.524; H 1.703 3.198 -1.737; O 4.945 -4.257 -1.666; H 5.647 -4.430 -0.982; H 5.417 -3.913 -2.440; O -1.560 5.693 1.129; H -1.502 4.939 0.477; H -2.339 6.208 0.869; O -3.508 -0.415 -1.254; H -3.823 -0.103 -2.117; H -4.285 -0.803 -0.820"}], "run_times": ["a search by a learned potential (OrbMol-v2, with a cheap continuum), with single points and forces by B3LYP-D4 in C-PCM water in PySCF, 2 runs (21 to 26 atoms): 505 to 786 s each on 16 vCPUs (AMD EPYC, Intel Xeon).", "relaxation of the likeliest forms by B3LYP-D4 in C-PCM water, in PySCF, 2 runs (18 to 23 atoms): 408 to 614 s each on 8 vCPUs (AMD EPYC).", "a search by a learned potential (OrbMol-v2, with a cheap continuum), with single points by B3LYP-D4 in C-PCM water in PySCF, 2 runs (3 to 8 atoms): 18 to 96 s each on 8 vCPUs (AMD EPYC).", "relaxation of the likeliest forms by B3LYP-D4 in C-PCM water, in PySCF, 2 runs (3 to 8 atoms): 17 to 67 s each on 4 vCPUs (AMD EPYC).", "vibrations by B3LYP-D4 in C-PCM water, in PySCF, 2 runs (3 to 8 atoms): 5 to 66 s each on 4 vCPUs (AMD EPYC).", "def2-TZVPD single points in PySCF, in four functionals in SMD water, and in ωB97M-V also in C-PCM and a vacuum, 6 runs (3 to 18 atoms): 11 to 774 s each on 4 vCPUs (AMD EPYC, Intel Xeon).", "vibrations by B3LYP-D4 in C-PCM water, in PySCF, 2 runs (18 to 23 atoms): 393 to 834 s each on 16 vCPUs (AMD EPYC, Intel Xeon).", "a search of outer waters by a learned potential (OrbMol-v2, with a cheap continuum), 5 runs (44 to 59 atoms): 732 to 1,929 s each on 32 vCPUs (AMD EPYC, Intel Xeon).", "relaxation with outer waters by B3LYP-D4 in C-PCM water, in PySCF, 4 runs (44 to 54 atoms): 413 to 1,036 s each on 16 vCPUs (AMD EPYC, Intel Xeon).", "vibrations with outer waters by B3LYP-D4 in C-PCM water, in PySCF, 8 runs (44 to 59 atoms): 1,327 to 3,052 s each on 32 vCPUs (AMD EPYC, Intel Xeon).", "def2-TZVPD single points in PySCF, in three functionals in SMD water, 2 runs (54 to 59 atoms): 1,012 to 1,971 s each on 32 vCPUs (AMD EPYC).", "def2-TZVPD single points in PySCF, in three functionals in SMD water, 3 runs (44 atoms): 691 to 751 s each on 16 vCPUs (Intel Xeon).", "def2-TZVPD single points in PySCF, in four functionals in SMD water, and in ωB97M-V also in C-PCM and a vacuum, 4 runs (23 atoms): 743 to 869 s each on 8 vCPUs (AMD EPYC, Intel Xeon).", "relaxation with outer waters by B3LYP-D4 in C-PCM water, in PySCF (59 atoms): 608 s on 32 vCPUs (AMD EPYC)."]}